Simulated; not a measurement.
{"formula": "C12H18Br2", "space_group": "P2_1/c", "property": "effective masses", "method": {"name": "r²SCAN+rVV10 without spin–orbit coupling or phonons, as the bare bands' conductivity masses, averaged over each edge's carriers at 300 K", "program": "The DFT code and BoltzTraP2 26.3.1"}, "notes": ["A carrier's mass is the harmonic mean over directions.", "The distance to the next band is the least at one k-point, among the states within 0.1 eV of the edge.", "Coordinates of k are in the reciprocal axes of the conventional cell.", "The remaining notes are on the crystal's structure and ground state.", "In a crystal of molecules, the gap in r²SCAN+rVV10 was typically 35 to 45% narrower than by G₀W₀ in our tests."], "caution": "Some of these results are doubtful; see the notes after them.", "structure": {"cell": {"a": 6.194, "b": 13.295, "c": 7.626, "beta": 113.37}, "sites": [["C", "4e", 0.0576, 0.1113, 0.0326], ["C", "4e", 0.1132, 0.5626, 0.3942], ["C", "4e", 0.1217, 0.601, 0.2103], ["C", "4e", 0.1706, 0.0486, 0.9257], ["C", "4e", 0.201, 0.6332, 0.5613], ["C", "4e", 0.2147, 0.1962, 0.1435], ["H", "4e", -0.0318, 0.5743, 0.0877], ["H", "4e", 0.1241, 0.6829, 0.2048], ["H", "4e", 0.1206, 0.252, 0.1912], ["H", "4e", 0.1273, 0.0829, 0.7852], ["H", "4e", 0.2656, 0.7065, 0.5425], ["H", "4e", 0.2788, 0.573, 0.1945], ["H", "4e", 0.2898, 0.2352, 0.0547], ["H", "4e", 0.3616, 0.0561, 1.0013], ["H", "4e", 0.3605, 0.1671, 0.2693], ["Br", "4e", 0.3832, 0.5868, 0.8187]], "relaxed_in": "r²SCAN+rVV10", "starting_structure": "a measured one from the Crystallography Open Database"}, "values": {"electron_mass_mₑ": 1.7, "electron_masses_by_direction_mₑ": {"at 20° from the normal to the ab plane": 0.73, "at 20° from a": 2.8, "along b": 13}, "electron_density_of_states_mass_mₑ": 3.3, "effective_density_of_conduction_states_at_300_K_per_cm3": 1.5e+20, "conduction_bottom_at": "near k = (0.01, 0, 0.44)", "distance_to_the_next_conduction_band_eV": 0.0, "hole_mass_mₑ": 3.9, "hole_masses_by_direction_mₑ": {"at 3° from the normal to the ab plane": 2.0, "at 3° from a": 4.6, "along b": 15}, "hole_density_of_states_mass_mₑ": 8.0, "effective_density_of_valence_states_at_300_K_per_cm3": 5.7e+20, "valence_top_at": "near k = (0.01, 0, 0.44)", "distance_to_the_next_valence_band_eV": 0.0}, "ground_state": {"method": "r²SCAN+rVV10", "program": "dft", "energy_above_hull_meV_per_atom": 120, "magnetic_order": "none"}, "notes_on_the_results": {"notes": ["The remaining notes are on the crystal's structure and ground state.", "Its volume ends 7% smaller than in the measured structure from which it began. The calculation leaves out thermal and zero-point expansion."], "on_the_method": {"known_error": "We have no test on crystals of molecules or on bands as narrow as its holes', whose masses depend strongly on the functional, and whose real carriers often hop as small polarons."}}, "run_times": {"this_property": ["r²SCAN+rVV10 single point with band energies, 7 runs (64 atoms, 18 k-points): from 7 s (bands at 2 k-points) to 49 s (bands at 320 k-points) on 16 vCPUs, summing to 3.3 min.", "BoltzTraP2, band interpolation and Boltzmann transport (64 atoms, 10 bands, 604 irreducible k-points): 17 s on 4 vCPUs (AMD EPYC).", "Together these used 54 vCPU-minutes."]}}